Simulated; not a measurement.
{"subject": "Diffusion of one Ir adatom on Rh(110)", "series": ["Adatoms on Rh(110), in which the adatom changes", "Ir adatoms on metals' fcc (110) faces, in which the substrate's metal changes"], "substrate": "The cell has Rh₈₄ and one adatom, in 10.69 × 11.34 Å at 90°, and is 23.5 Å high. It was cut from the fcc crystal (a = 3.780 Å in PBEsol), with close-packed rows along x, and its lowest 36 atoms are held. The clean slab was relaxed in each semilocal method, also from one random shake, which found nothing lower by over 0.02 eV. No other reconstruction was tried, whatever the real face does.", "method": {"PBEsol": "Plane-wave PAW in the DFT code, with a cutoff of 420 eV (the middle of a smooth one), 3 × 3 k-points centred on Γ, Gaussian smearing of 0.15 eV extrapolated to zero, and a dipole correction. Sites and saddles were run without spin, unless a test of each found a lower magnetic state. Each site and saddle is converged to 0.03 eV/Å on DFT's own forces, and each saddle's DFT curvature along its path is negative or nearly zero, unless a doubt says otherwise. Forces had an SCF tolerance of 1e-6 eV an atom, which is looser than the default. Each energy had the default, and the program's search for lower electronic states. In a magnetic slab that search keeps the order of the slab's moments.", "r²SCAN+rVV10": "Converged in the same way at its own lattice constant (+0.2%), with a cutoff of 570 eV. Its points began at PBEsol's, and it had no search of its own for other sites or paths.", "RPBE": "Converged in the same way at its own lattice constant (+1.9%), with a cutoff of 420 eV. Its points began at PBEsol's, and it had no search of its own for other sites or paths.", "search": "The learned potential PET-MAD-S v1.6.0, corrected to this case's 19 PBEsol points, proposed the structures. From 7 unlike places it found 1 site and traced 2 paths between sites, and 2 exchanges with one surface atom, of which DFT followed the lowest if it came within about 0.6 eV of the hops. Every energy here is DFT's, but which sites a saddle joins, and the stability of each point in other directions, rest on that corrected potential.", "left_out": "The energies have no zero-point or thermal part, and no spin–orbit coupling. The cell is neutral, and the surface has no defects but those named."}, "known_errors": ["Against 87 measured barriers on flat faces, mostly of metals, r²SCAN+rVV10's median error is 26% (0.08 eV), more often too high than too low, which misses our mark of 20%. Between cases that share an adatom or a substrate and differ by over 0.1 eV, it has the right order in 169 of 186 pairs, with a mean error of 47% of the mean difference. The measurements have errors too, and those of different laboratories sometimes differ severalfold. On the 67 that all three have, the median errors are 25% in r²SCAN+rVV10, 26% in PBEsol and 19% in RPBE.", "Against 26 measured adsorption energies of metal atoms, nearly all on metals, r²SCAN+rVV10's median error is 26% (0.53 eV; always guessing the measured median gives 15%), and it binds too strongly in 21. That misses our mark of 10%.", "A harder search from other starts, begun on another potential, was made for 24 random cases of this sort. It changed none of 31 barriers by over 0.03 eV, and 2 more had a value in only one of the searches. Rearranged structures are only met by chance, and it met one over 0.1 eV below the usual search's lowest in 1 of those cases. In one its lowest site was 1.6 eV (20%) higher.", "In 15 random cases on flat metals, two more layers with a finer k-mesh and more vacuum changed barriers by a mean of 0.01 eV (2% of their mean size) and at most 0.03 eV, and adsorption energies by a mean of 0.04 eV (1% or less of their mean size) and at most 0.14 eV. In 1 case the larger cell gave no barrier. In one more the two cells' lowest sites were unlike structures, 2.8 eV apart.", "In 11 random cases on flat metals, a wider cell changed barriers by a mean of 0.01 eV (3% of their mean size) and at most 0.07 eV, and adsorption energies by a mean of 0.04 eV (1% of their mean size) and at most 0.11 eV. In one more the two cells' lowest sites were unlike structures, 1.1 eV apart."], "meanings": "An adsorption energy is from the clean slab and the free atom, and is negative where the atom binds. A barrier for hopping is the highest saddle on the lowest route that was found from the adatom's lowest site to a copy of it, less that site's energy. A structure counts as rearranged, and not as a site, if an atom of the slab has left its place, or if the adatom lies over 2 Å below where it would touch the slab from above (by covalent radii). In an exchange the adatom takes a surface atom's place, and that atom becomes the adatom. Its barrier also counts from the lowest site.", "doubts": ["Some of these results are doubtful; see the notes after them."], "energies_eV": {"barrier for hopping, in the easiest direction": {"PBEsol": 0.759, "r²SCAN+rVV10": 0.772, "RPBE": 0.655}, "barrier for hopping, in any other direction": {"PBEsol": 1.941, "r²SCAN+rVV10": 1.857, "RPBE": 1.547}, "barrier for exchange with a surface atom": {"PBEsol": 0.788, "r²SCAN+rVV10": 0.728, "RPBE": 0.697}, "adsorption energy": {"PBEsol": -7.211, "r²SCAN+rVV10": -6.373, "RPBE": -5.522}}, "agreement_between_methods": ["The barrier for hopping spans 0.117 eV among these 3 methods, or 16% of their mean size.", "The adsorption energy spans 1.689 eV among these 3 methods, or 27% of their mean size.", "Of the easiest hop and exchange, the easiest hop is lower in PBEsol and RPBE, while exchange is lower in r²SCAN+rVV10.", "They agree on the sign of each energy that more than one of them gives."], "rates_per_second": {"about": "At 25, 100, 250 and 400 °C, for crossing one copy of that saddle from the site that its barrier counts from, by transition-state theory with no tunnelling or recrossing. Every method takes PBEsol's prefactors, which treat the adatom alone, on a held slab, as a quantum harmonic oscillator. The prefactors haven't been checked against measurements, and an error of 0.1 eV in a barrier changes a rate 49-fold at 25 °C and 5.6-fold at 400 °C.", "hopping, in the easiest direction": {"prefactor": "1.3e12, 1.3e12, 1.3e12, 1.3e12 (from vibrations of 1.8, 3.0 and 4.5 THz at the site, and 4.0 and 4.5 THz across the saddle)", "PBEsol": "1.9e-1, 7.3e1, 6.3e4, 2.7e6", "r²SCAN+rVV10": "1.2e-1, 4.9e1, 4.8e4, 2.2e6", "RPBE": "1.1e1, 1.9e3, 6.4e5, 1.6e7", "fastest_over_slowest": "95, 38, 13, 7.5"}, "hopping, in any other direction": {"prefactor": "1.4e12, 1.4e12, 1.4e12, 1.4e12 (from vibrations of 1.8, 3.0 and 4.5 THz at the site, and 3.5 and 4.8 THz across the saddle)", "PBEsol": "2.2e-21, 8.5e-15, 2.8e-7, 4.1e-3", "r²SCAN+rVV10": "5.7e-20, 1.2e-13, 1.8e-6, 1.8e-2", "RPBE": "9.9e-15, 1.8e-9, 1.8e-3, 3.7e0", "fastest_over_slowest": "4.6e6, 2.1e5, 6.2e3, 8.9e2"}, "exchange with a surface atom": {"prefactor": "1.3e12, 1.3e12, 1.3e12, 1.3e12 (assumed to be that for hopping in the easiest direction, so these rates may be tenfold off or more)", "PBEsol": "6.2e-2, 3.0e1, 3.3e4, 1.6e6", "r²SCAN+rVV10": "6.4e-1, 1.9e2, 1.3e5, 4.6e6", "RPBE": "2.1e0, 5.0e2, 2.5e5, 7.9e6", "fastest_over_slowest": "35, 17, 7.5, 4.8"}}, "routes_in_PBEsol": {"barrier for hopping, in the easiest direction": "The route runs along the close-packed rows. On the corrected potential the route has 1 move, of 2.7 Å, and advances by (-2.7, 0.0) Å.", "barrier for hopping, in any other direction": "The route runs across the close-packed rows. On the corrected potential the route has 1 move, of 3.8 Å, and advances by (0.0, -3.8) Å.", "barrier for exchange with a surface atom": "On the corrected potential the Rh atom that is pushed out ends 4.5 Å from where the adatom was, across the close-packed rows."}, "sites_and_saddles_in_PBEsol": {"lowest site": {"place": "a hollow of the trough", "nearest_neighbours_A": "1 Rh at 2.50, 4 Rh at 2.55", "height_over_the_clean_slab's_outermost_atom_A": 1.2, "most_displaced_atom_of_the_slab": "Rh, by 0.10 Å", "adatom's_Bader_charge_e": -0.2, "adatom's_Hirshfeld_moment_muB": 0.0, "change_in_the_work_function_eV": 0.05, "atoms_around_the_adatom_A": "Ir 0.00 0.00 0.00; Rh 0.00 0.00 -2.50; Rh -1.36 -1.83 -1.15; Rh 1.36 -1.83 -1.14; Rh -1.35 1.84 -1.14; Rh 1.36 1.84 -1.14; Rh -2.70 0.00 -2.42; Rh 2.70 0.00 -2.42"}, "saddle of the hop in the easiest direction": {"energy_over_the_lowest_site_eV": 0.759, "place": "a long bridge, in the trough", "nearest_neighbours_A": "2 Rh at 2.37, 2 Rh at 2.62", "height_over_the_clean_slab's_outermost_atom_A": 1.1, "most_displaced_atom_of_the_slab": "Rh, by 0.23 Å", "adatom's_Bader_charge_e": -0.17, "adatom's_Hirshfeld_moment_muB": 0.0, "change_in_the_work_function_eV": 0.0, "adatom's_rough_share_of_the_motion_along_the_path": 0.92, "atoms_around_the_adatom_A": "Ir 0.00 0.00 0.00; Rh 0.00 -2.12 -1.06; Rh 0.00 2.12 -1.06; Rh 1.32 0.00 -2.26; Rh -1.33 0.00 -2.26; Rh 2.68 -1.91 -1.07; Rh 2.68 1.91 -1.07; Rh -2.68 -1.91 -1.07; Rh -2.68 1.91 -1.07; Rh 0.00 -1.91 -3.68; Rh 0.00 1.91 -3.68"}, "saddle of the hop in another direction": {"energy_over_the_lowest_site_eV": 1.941, "place": "a short bridge, on a row", "nearest_neighbours_A": "2 Rh at 2.31", "height_over_the_clean_slab's_outermost_atom_A": 1.82, "most_displaced_atom_of_the_slab": "Rh, by 0.17 Å", "adatom's_Bader_charge_e": -0.17, "adatom's_Hirshfeld_moment_muB": 0.0, "change_in_the_work_function_eV": -0.13, "adatom's_rough_share_of_the_motion_along_the_path": 0.99, "atoms_around_the_adatom_A": "Ir 0.00 0.00 0.00; Rh -1.50 0.00 -1.76; Rh 1.50 0.00 -1.76; Rh 0.00 -1.87 -3.00; Rh 0.00 1.87 -3.00; Rh 1.33 -3.78 -1.81; Rh -1.33 -3.78 -1.81; Rh 1.33 3.78 -1.81; Rh -1.33 3.78 -1.81; Rh 4.05 0.00 -1.82; Rh -4.05 0.00 -1.82"}, "saddle of the exchange": {"energy_over_the_lowest_site_eV": 0.788, "nearest_neighbours_A": "1 Rh at 2.38, 1 Rh at 2.43, 1 Rh at 2.50, 1 Rh at 2.69, 1 Rh at 2.70", "height_over_the_clean_slab's_outermost_atom_A": 0.86, "most_displaced_atom_of_the_slab": "Rh, by 0.91 Å, with its neighbours 1 Ir at 2.38, 1 Rh at 2.48, 1 Rh at 2.53, 1 Rh at 2.71, 1 Rh at 2.83 Å", "adatom's_Bader_charge_e": -0.18, "adatom's_Hirshfeld_moment_muB": 0.0, "change_in_the_work_function_eV": 0.12, "adatom's_rough_share_of_the_motion_along_the_path": 0.3, "atoms_around_the_adatom_A": "Ir 0.00 0.00 0.00; Rh -0.58 -2.28 -0.37; Rh 0.91 0.42 -2.21; Rh -0.49 2.31 -0.83; Rh 2.09 -1.47 -0.83; Rh -1.79 0.34 -1.99; Rh 2.17 2.23 -0.82; Rh -3.15 -1.57 -0.84; Rh -0.48 -1.52 -3.39; Rh -3.17 2.27 -0.83; Rh 3.54 0.38 -2.04; Rh 0.87 -3.42 -2.11; Rh -0.49 2.29 -3.44"}, "end of the exchange": {"nearest_neighbours_A": "1 Rh at 2.50, 1 Rh at 2.59, 2 Rh at 2.60, 1 Rh at 2.61, 1 Rh at 2.62, 1 Rh at 2.65, 1 Rh at 2.67", "height_over_the_clean_slab's_outermost_atom_A": 0.0, "most_displaced_atom_of_the_slab": "Rh, by 2.53 Å, with its neighbours 1 Ir at 2.50, 1 Rh at 2.53, 1 Rh at 2.54, 1 Rh at 2.67, 1 Rh at 2.70 Å", "place": "in the place of the atom that it pushed out", "adatom's_Bader_charge_e": -0.14, "adatom's_Hirshfeld_moment_muB": 0.0, "change_in_the_work_function_eV": -0.04, "atoms_around_the_adatom_A": "Ir 0.00 0.00 0.00; Rh 1.17 -1.83 1.25; Rh -1.35 -1.86 -1.20; Rh -1.32 1.91 -1.16; Rh -0.01 0.05 -2.60; Rh 1.33 1.91 -1.18; Rh 1.34 -1.85 -1.27; Rh -2.65 0.03 0.02; Rh 2.67 0.01 0.04; Rh -2.68 0.04 -2.57; Rh 2.68 0.04 -2.59; Rh -0.01 -3.73 0.04; Rh 0.00 3.83 0.01"}}, "clean_surface": {"work_function_eV": {"PBEsol": 4.78, "r²SCAN+rVV10": 4.71, "RPBE": 4.5}, "top_layer's_d_band_centre_from_the_Fermi_level_eV": {"PBEsol": {"Rh": -1.75}}, "largest_Hirshfeld_moment_of_an_atom_muB": {"PBEsol": 0.0, "r²SCAN+rVV10": 0.97, "RPBE": 0.0}}, "free_atom": {"moment_muB": {"PBEsol": 3.0, "r²SCAN+rVV10": 3.0, "RPBE": 3.0}}, "notes_on_the_results": {"doubts": ["The methods give the adatom unlike spins at its lowest site, with 0.0 μB in PBEsol, 1.2 μB in r²SCAN+rVV10 and 0.0 μB in RPBE.", "The clean slab is magnetic in r²SCAN+rVV10 (up to 0.97 μB on an atom), but not in PBEsol and RPBE. That magnetism may be an error of the functional, which its values then carry."]}, "run_times": ["r²SCAN+rVV10 relaxation of a bulk metal in the DFT code (1 atoms): 9 s on 8 vCPUs (AMD EPYC).", "r²SCAN+rVV10 relaxation of a clean slab (84 atoms): 2,043 s on 16 vCPUs (AMD EPYC).", "PBEsol relaxation of a bulk metal in the DFT code (1 atoms): 8 s on 8 vCPUs (AMD EPYC).", "PBEsol relaxation of a clean slab, 2 runs (84 atoms): 88 to 456 s each on 16 vCPUs (AMD EPYC).", "search for sites and paths on the learned potential PET-MAD-S v1.6.0 (85 atoms): 209 s on 8 vCPUs (Intel Xeon).", "PBEsol single points that steer the search in the DFT code, 4 runs (85 atoms): 128 to 403 s each on 16 vCPUs (AMD EPYC, Intel Xeon, Intel Xeon 6975P-C).", "search for sites and paths on the learned potential PET-MAD-S v1.6.0, corrected to the DFT points so far, 2 runs (85 atoms): 265 to 280 s each on 8 vCPUs (Intel Xeon).", "PBEsol points that settle a minimum, and its search for lower states, in the DFT code, 2 runs (85 atoms): 523 to 580 s each on 16 vCPUs (AMD EPYC, Intel Xeon 6975P-C).", "PBEsol points that settle a saddle, and its search for lower states, in the DFT code, 3 runs (85 atoms): 493 to 1,468 s each on 16 vCPUs (AMD EPYC, Intel Xeon).", "PBEsol single point of a clean slab, with the search for lower states, in the DFT code (84 atoms): 378 s on 16 vCPUs (AMD EPYC).", "PBEsol states of a free atom in the DFT code (1 atoms): 30 s on 8 vCPUs (AMD EPYC).", "PBEsol single points for the adatom's vibrations in the DFT code, 3 runs (85 atoms): 423 to 584 s each on 16 vCPUs (AMD EPYC, Intel Xeon).", "r²SCAN+rVV10 single point of a clean slab, with the search for lower states, in the DFT code (84 atoms): 1,263 s on 16 vCPUs (Intel Xeon).", "r²SCAN+rVV10 states of a free atom in the DFT code (1 atoms): 242 s on 8 vCPUs (AMD EPYC).", "r²SCAN+rVV10 points that settle a minimum, and its search for lower states, in the DFT code (85 atoms): 2,094 s on 16 vCPUs (Intel Xeon).", "r²SCAN+rVV10 points that settle a saddle, and its search for lower states, in the DFT code, 3 runs (85 atoms): 2,225 to 4,436 s each on 16 vCPUs (AMD EPYC, AMD EPYC 9755, Intel Xeon).", "RPBE relaxation of a bulk metal in the DFT code (1 atoms): 8 s on 8 vCPUs (AMD EPYC).", "RPBE relaxation of a clean slab, 2 runs (84 atoms): 84 to 387 s each on 16 vCPUs (AMD EPYC).", "RPBE single point of a clean slab, with the search for lower states, in the DFT code (84 atoms): 395 s on 16 vCPUs (AMD EPYC).", "RPBE states of a free atom in the DFT code (1 atoms): 49 s on 8 vCPUs (AMD EPYC).", "RPBE points that settle a minimum, and its search for lower states, in the DFT code (85 atoms): 502 s on 16 vCPUs (AMD EPYC).", "RPBE points that settle a saddle, and its search for lower states, in the DFT code, 3 runs (85 atoms): 704 to 1,218 s each on 16 vCPUs (AMD EPYC, Intel Xeon, Intel Xeon 6975P-C)."]}